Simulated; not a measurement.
{"formula": "CuVO3", "space_group": "Cm", "property": "effective masses", "method": {"name": "r²SCAN without spin–orbit coupling or phonons, as the bare bands' conductivity masses, averaged over each edge's carriers at 300 K", "program": "The DFT code and BoltzTraP2 26.3.1"}, "notes": ["A carrier's mass is the harmonic mean over directions.", "The distance to the next band is the least at one k-point, among the states within 0.1 eV of the edge.", "Coordinates of k are in the reciprocal axes of the conventional cell.", "The remaining notes are on the crystal's structure and ground state.", "r²SCAN binds monovalent Cu in oxides too weakly against divalent Cu and the metal, by about 0.1 eV for each Cu atom in our test against measurement. So it makes Cu₂O unstable against CuO and Cu, though the real one is stable.", "r²SCAN puts Cu's and Ag's filled d levels too high, so such a compound's gap is typically 0.8 to 1.5 eV too narrow, and can close."], "caution": "Some of these results are doubtful; see the notes after them.", "values": {"electron_mass_mₑ": 2.1, "electron_masses_by_direction_mₑ": {"along b": 1.0, "at 3° from the normal to the bc plane": 3.0, "at 3° from c": 9.5}, "electron_density_of_states_mass_mₑ": 6.9, "effective_density_of_conduction_states_at_300_K_per_cm3": 4.5e+20, "conduction_bottom_at": "near k = (0.25, 0.42, −0.27)", "distance_to_the_next_conduction_band_eV": 0.43, "hole_mass_mₑ": 2.9, "hole_masses_by_direction_mₑ": {"normal to the bc plane": 1.9, "along b": 2.8, "along c": 5.5}, "hole_density_of_states_mass_mₑ": 4.6, "effective_density_of_valence_states_at_300_K_per_cm3": 2.5e+20, "valence_top_at": "near k = (1, 0.24, −0.5)", "distance_to_the_next_valence_band_eV": 0.3}, "structure": {"cell": {"a": 10.752, "b": 3.154, "c": 4.586, "beta": 110.37}, "sites": [["Cu", "2a", 0, 0, 0], ["V", "2a", 0.3313, 0, 0.3784], ["O", "2a", 0.1842, 0, 0.1037], ["O", "2a", 0.4471, 0, 0.2086], ["O", "2a", 0.853, 0, 0.5942]], "relaxed_in": "r²SCAN", "starting_structure": "a calculated one from the Materials Project"}, "ground_state": {"method": "r²SCAN", "program": "dft", "energy_above_hull_meV_per_atom": 49, "magnetic_order": "none"}, "notes_on_the_results": {"notes": ["The gap of these bands, 1.01 eV, is well under HSE06's with spin–orbit coupling, 1.89, so their edges may be other states than the real ones, or have other shapes.", "The remaining notes are on the crystal's structure and ground state.", "The crystal lies 49 meV per atom above another structure of this formula, one from the Materials Project in space group R-3."], "on_the_method": {"known_error": "These bands' gap is far from HSE06's, which our tests don't cover, and a light band's mass can then be off by a factor of two or more."}}, "run_times": {"this_property": ["r²SCAN single point with band energies, 6 runs (5 atoms, 135 k-points): from 6 s (bands at 2 k-points) to 15 s (bands at 320 k-points) on 4 vCPUs (AMD EPYC), summing to 65 s.", "BoltzTraP2, band interpolation and Boltzmann transport (5 atoms, 4 bands, 737 irreducible k-points): 13 s on 4 vCPUs (Intel Xeon).", "Together these used 5.2 vCPU-minutes."]}}